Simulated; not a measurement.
{"formula": "YZr2Zn", "space_group": "P4mm", "property": "magnetic ground state among collinear orders", "method": {"name": "r²SCAN", "program": "dft", "known_error": "On metals with no moment on V to Ni or in an f shell in our tests, it told rightly whether a magnet has a net moment or is an antiferromagnet in 4 of 7, gave moments to 7 of 18 that have no magnetic order, and made weak magnets' moments several times too large. Its competing phases and elements may have used any of our builds. Put on one zero, their energies agreed within 0.13 meV per atom in nine of ten, but about one magnetic run in fifty ended in another state."}, "notes": ["The moments are spins alone, and a site's is that within a sphere whose radius is about 0.4 of its atom's shortest bond.", "A label such as Zr2 counts that element's sites, in the structure's order.", "The polarisation is averaged over about 0.1 eV."], "caution": "Some of these results are doubtful; see the notes after them.", "structure": {"cell": {"a": 3.352, "c": 8.238}, "sites": [["Y", "1a", 0, 0, 0], ["Zr", "1a", 0, 0, 0.4402], ["Zr", "1b", 0.5, 0.5, 0.6922], ["Zn", "1b", 0.5, 0.5, 0.2397]], "relaxed_in": "r²SCAN", "starting_structure": "a calculated one from the Alexandria database"}, "values": {"magnetic_order": "ferromagnetic", "kind_of_order_is_decided_in_this_method": false, "net_moment_μB_per_formula_unit": 0.57, "magnetisation_T": 0.071, "site_moments_μB": {"Y": 0.15, "Zr2": 0.16}, "spin_polarisation_at_fermi_level_percent": 11, "list_of_orders": [{"order": "parallel spins", "energy_meV_per_magnetic_atom": 0}, {"order": "spins opposed in all of the Y–Zr2 pairs at 6.16 Å", "energy_meV_per_magnetic_atom": 0.8}, {"order": "no moments", "energy_meV_per_magnetic_atom": 11.9}]}, "ground_state": {"method": "r²SCAN", "program": "dft", "energy_above_hull_meV_per_atom": 80}, "notes_on_the_results": {"notes": ["By their coarse meshes of k-points, the list's energies can be several meV off.", "The magnetic order is undecided, since the lowest states are too close to rank with confidence. One of them has opposed spins and no net moment, and the values are for another. DFT often gives a metal weak moments that the real one lacks, so this one's may not be real.", "This is the lowest state found from eight collinear starts. The list's distances and energies, per magnetic atom, are from rougher runs with fewer k-points, on the structure relaxed from parallel spins. With the two compared states relaxed and with the full k-points, the best other state lies 0.7 meV per magnetic atom higher. The atoms that count as magnetic here are all of the Y and half of the Zr."]}}